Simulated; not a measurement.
{"property": "capture of carriers at a defect's level", "host": "Hf₀.₅Zr₀.₅O₂ in hafnia's polar orthorhombic form, with Hf and Zr in alternate (001) planes", "formula": "HfZrO4", "space_group": "Pc", "defect": "F on a site of O next to Si on a site of Hf", "symbol": "F_O–Si_Hf", "level": "(+1/0)", "lies_on": "site 2 of O's 4 kinds (2 Hf and 1 Zr at a mean 2.11 Å in the crystal)", "series": ["Capture at the levels of F_O–Si_Hf in Hf₀.₅Zr₀.₅O₂ in hafnia's polar orthorhombic form, with Hf and Zr in alternate (001) planes", "Capture at the (+1/0) level of F_O in Hf₀.₅Zr₀.₅O₂ in hafnia's polar orthorhombic form, with Hf and Zr in alternate (001) planes, alone and with a neighbouring defect", "Capture at the (+1/0) level of Si_Hf in Hf₀.₅Zr₀.₅O₂ in hafnia's polar orthorhombic form, with Hf and Zr in alternate (001) planes, alone and with a neighbouring defect"], "method": "Every value is calculated by DFT, and not measured, in our plane-wave PAW DFT code. Each is under its method's name: the screened hybrid HSE06; DD-r²SCAN, which is r²SCAN with a share of 1/ε∞ = 0.205 of unscreened exact exchange; the middle-range hybrid HISS; or plain r²SCAN, whose gap is too narrow. The cell has 144 sites, on r²SCAN's lattice, with one mean-value k-point and smooth cutoffs centred on 510 eV (HSE06 and HISS) and 570 eV (DD-r²SCAN and r²SCAN). Each charge's start came from a search of many sites, shapes and spins in r²SCAN and HSE06, on an earlier build. HSE06 relaxed those starts. To find two states that a downhill path joins, one charge's structure is then given the other charge and relaxed. Each method relaxed both states at those spins, and followed each along the line through the minima, with closed shells kept unpolarised. Lower electronic states were searched for at both minima's structures, and not at the other points. The points take a looser SCF tolerance than the default, which moved a test's energy by under 0.2 meV. Where the carrier leaves its orbital on the defect, the difference of the two curves is extended as a straight line. Levels have Kumagai and Oba's correction (Phys. Rev. B 89, 195205), and count from that method's own band edges. The ions beyond the cell are added, as a second vibration that a point charge displaces, to the relaxation energies, Huang–Rhys factors, light, barriers and cross-sections. Cross-sections follow Alkauskas, Yan and Van de Walle (Phys. Rev. B 90, 075202), on each method's anharmonic curves. All take HSE06's electron–phonon coupling with the bands within 26 meV of the edge, uncorrected for the cell's charge, and a point charge's Sommerfeld factor at HSE06's harmonic mean mass. That analysis is by our own code. There is no spin–orbit coupling, dispersion term, vibrational entropy or narrowing of the gap by vibrations.", "lab_check": {"result": "This kind missed most of the marks that were set before it was compared with measurements. Only its levels passed. The figures are HSE06's, mostly for Si, Ge and GaN, and no gate oxide or silicon nitride was checked.", "levels": "Passed in HSE06 and DD-r²SCAN, and missed in the other two. 55 of 57 were found, and missed by 0.13 eV on average (10% of the gap), and by up to 0.67. DD-r²SCAN's missed by 0.13, HISS's by 0.18 and r²SCAN's by 0.28. Differences within a host missed by 0.14 eV, which is 90% of their mean size, though those over 0.2 eV had the right sign in 93% of pairs. The only three in oxides (Ga₂O₃ and ZnO) were all about 0.4 eV too shallow (34 to 71% of their depth). HSE06's gaps of GaN and AlN are 8% too narrow, and the other hybrids' 5 to 16% too wide. Oxides' gaps may be further off.", "relaxation_energies": "Missed. 20 were too large by 0.17 eV on average (53% of the measured mean), as an offset and not a factor, and the other hybrids' were larger still. In GaN about 0.07 eV of that comes from how the measured ones are defined. Changes within a host were good to 28%, and those over 0.1 eV had the right sign in 96% of pairs. Ten phonon energies were 37% too low, largely as they leave out the ions beyond the cell.", "light": "Missed. All 16 energies were too low, by 0.45 eV on average (17%; DD-r²SCAN's missed by 12% and HISS's by 11%) and by up to 1.3 in ZnO, though changes over 0.2 eV within a host all had the right sign. Ten widths in GaN were within 11% on average, but their order was unreliable.", "cross_sections": "Missed badly. 30 of 44 got a value. The 16 that release under three times their relaxation energy were off by a median factor of 10, and by up to 10⁵. The other 14 were off by a median factor of about 6,000, and by up to 10¹⁰ or more, nearly all too low, as were all 7 at attractive centres.", "barriers": "Missed. The cross-sections' own had a value for only 11, which missed by 0.02 eV on average, or as much as their size. Of the 16 classical barriers on the curves, 8 were under 0.1 eV, and the rest were 0.12 to 2.3 eV. So a high barrier or a small cross-section here doesn't show that the real capture is slow."}, "known_error": "A random sample, of 69 levels of 25 defects, was repeated in HSE06 in a cell about twice as large, at one k-point. In gaps over 2 eV the levels moved by 0.3% of the gap on average, the relaxation energies by 1.5% of their mean and the barriers by 5% of theirs. In narrower gaps those were 1.3%, 7% and 27%, the last mostly in a few cases. Cross-sections typically moved under twofold, but at worst by over 10⁵ (in Ge). By the later, fuller set of those repeats, about one in nine distances between the minima, and one in seven Huang–Rhys factors, moved by 10% or more. Searching 26 crossings in all coordinates changed their barriers by about 20% of their mean, and lowered 5 by over 0.1 eV. In a small cell, VASP's HSE06 repeated 172 sums of the two relaxation energies to 0.3% of their mean in the wider gaps, and to 0.5% in the narrower. In one more it ended in another electronic state, and was 55% higher. A barrier that rests on an extended curve is rough. Searching 61 defects again, with three times the random moves, found a lower state at 7 of their 183 stable charges (4%).", "definitions": "Q is the mass-weighted distance along the straight line from the higher charge's minimum (x = 0) to the lower's (x = 1). A charge's relaxation energy is its energy at the other's structure above its own minimum. Its phonon energy is from the cell's curvature along Q about that minimum, and its Huang–Rhys factor counts the phonons in its relaxation. A barrier on the curves is the least classical energy at which the two states meet, with the carrier at its band's edge. Tunnelling or a crossing off the line can make a real activation energy far lower, and a repulsive centre's field adds to it. Marcus's is (released − λ)²/4λ, for the mean relaxation energy λ, where the two are within twofold. A capture is inverted if it releases more than the final charge's relaxation energy. Light's energies are vertical ones, between the level and that band's edge. They're given where they lie in the gap and both charges keep the carrier on the defect, and don't show that it glows. A width is at half height, for a Gaussian. It takes one vibration along the line for all those in the cell, and so is narrower than they would give wherever soft and stiff ones both take part. A cross-section is for direct capture by many phonons alone, into one final structure, and is the coefficient over √(3kT/m), with the density-of-states mass. It leaves out capture through excited or hydrogen-like states, other vibrations, Auger capture and light, so a real one can be far larger. The carrier is taken to be in its band, though many oxides trap holes by themselves. A host's atom between the sites, with an empty site beside it, has sometimes just swung aside by about 1 Å, with its bonds whole. A small v is a vacancy.", "notes_with_values_in_HSE06_unless_they_name_another_method": ["In this host HSE06 traps a hole with no defect, about 0.35 eV from its band's edge. So a defect binds one only by as much as its level is deeper than that.", "Some of these results are doubtful; see the notes after them."], "band_gap_eV": {"HSE06": 5.62, "DD-r²SCAN": 6.33, "HISS": 6.49, "r²SCAN": 4.47}, "level_above_valence_band_eV": {"HSE06": 5.15, "DD-r²SCAN": 5.55, "HISS": 5.85, "r²SCAN": 4.31}, "distance_between_the_minima_u½Å": {"HSE06": 2.25, "DD-r²SCAN": 2.3, "HISS": 2.07, "r²SCAN": 2.11}, "longest_move_of_an_atom_Å": {"HSE06": 0.21, "DD-r²SCAN": 0.21, "HISS": 0.19, "r²SCAN": 0.2}, "part_of_each_relaxation_energy_from_ions_beyond_the_cell_eV": 0.29, "states": [{"charge": 1, "net_spin_μB": 0, "structure_in_HSE06": "One Si lies between the sites, with 4 O at 1.61 to 1.70 Å and 1 Zr at 2.93 Å. One F lies on a 3-fold site of O, with 1 Hf at 2.07 Å, 1 Zr at 2.18 Å and 1 O at 2.62 Å. A 7-fold site of Hf is empty, 1.31 Å from the Si and 2.29 Å from the F. Those two atoms are 3.13 Å apart.", "relaxation_energy_eV": {"HSE06": 1.1, "DD-r²SCAN": 1.16, "HISS": 1.14, "r²SCAN": 0.98}, "phonon_energy_meV": {"HSE06": 37, "DD-r²SCAN": 37, "HISS": 41, "r²SCAN": 36}, "Huang_Rhys_factor": {"HSE06": 26.0, "DD-r²SCAN": 27.0, "HISS": 24.0, "r²SCAN": 23.0}}, {"charge": 0, "net_spin_μB": 1, "structure_in_HSE06": "One Si lies between the sites, with 4 O at 1.62 to 1.69 Å and 1 Zr at 2.93 Å. One F lies on a 3-fold site of O, with 1 Hf at 2.07 Å, 1 Zr at 2.19 Å and 1 O at 2.62 Å. A 7-fold site of Hf is empty, 1.32 Å from the Si and 2.29 Å from the F. Those two atoms are 3.16 Å apart.", "relaxation_is_a_rough_one_from_an_extended_curve_in": "HSE06, DD-r²SCAN, HISS and r²SCAN", "relaxation_energy_eV": {"HSE06": 0.94, "DD-r²SCAN": 1.01, "HISS": 0.98, "r²SCAN": 0.63}, "phonon_energy_meV": {"HSE06": 35, "DD-r²SCAN": 35, "HISS": 39, "r²SCAN": 31}, "Huang_Rhys_factor": {"HSE06": 22.0, "DD-r²SCAN": 24.0, "HISS": 21.0, "r²SCAN": 15.0}}], "electron_capture": {"reaction": "F_O–Si_Hf(+1) + e⁻ → F_O–Si_Hf(0)", "centre": "attractive", "energy_released_eV": {"HSE06": 0.47, "DD-r²SCAN": 0.78, "HISS": 0.65, "r²SCAN": 0.15}, "barrier_rests_on_an_extended_curve_in": "HSE06, DD-r²SCAN, HISS and r²SCAN", "barrier_on_the_curves_eV": {"HSE06": 0.06, "DD-r²SCAN": 0.01, "HISS": 0.03, "r²SCAN": 0.1}, "Marcus's_barrier_eV": {"HSE06": 0.07, "DD-r²SCAN": 0.02, "HISS": 0.04, "r²SCAN": 0.13}, "absorbed_light_that_frees_the_carrier_eV": {"HSE06": 1.57, "DD-r²SCAN": 1.94, "HISS": 1.78, "r²SCAN": 1.13}, "doubts_on_the_cross_section": "A value over 2.4e-14 cm² passes what s-wave scattering allows at 300 K, so it only shows that the capture is very fast.", "direct_multiphonon_cross_section_at_300_K_cm²": {"HSE06": 3e-14, "DD-r²SCAN": 1.8e-13, "HISS": 7.7e-14, "r²SCAN": 7.6e-15}, "its_range_among_the_hybrids_in_decades": 0.8, "in_HSE06": {"coupling_eV_per_u½Å": 0.047, "coupling_taken_at": "F_O–Si_Hf(0)", "Sommerfeld_factor_at_300_K": 9.2, "coefficient_at_300_K_cm³_per_s": 2.6e-07, "cross_section_cm²": {"150 K": 3.8e-14, "450 K": 2.7e-14}, "its_activation_energy_near_300_K_eV": -0.01}}, "hole_capture": {"reaction": "F_O–Si_Hf(0) + h⁺ → F_O–Si_Hf(+1)", "centre": "neutral", "energy_released_eV": {"HSE06": 5.15, "DD-r²SCAN": 5.55, "HISS": 5.85, "r²SCAN": 4.31}, "barrier_on_the_curves_eV": {"HSE06": "over 2.5", "DD-r²SCAN": "over 2.5", "HISS": "over 2.5", "r²SCAN": "over 2.5"}, "Marcus's_barrier_eV": {"HSE06": "over 2.5", "DD-r²SCAN": "over 2.5", "HISS": "over 2.5", "r²SCAN": "over 2.5"}, "emitted_light_eV": {"HSE06": 4.05, "DD-r²SCAN": 4.39, "HISS": 4.71, "r²SCAN": 3.33}, "its_width_at_0_K_eV": {"HSE06": 0.56, "DD-r²SCAN": 0.57, "HISS": 0.57, "r²SCAN": 0.54}, "doubts_on_the_cross_section": "In HSE06 the capture releases over three times its relaxation energy, where one vibration gives far too little, and other routes usually take over. The coupling along the line is very weak, as it is where symmetry forbids it, so other vibrations, or a band just past the edge, may carry the capture.", "direct_multiphonon_cross_section_at_300_K_cm²": {"HSE06": "under 1e-24", "DD-r²SCAN": "under 1e-24", "HISS": "under 1e-24", "r²SCAN": "under 1e-24"}, "in_HSE06": {"coupling_eV_per_u½Å": 0.003, "coupling_taken_at": "F_O–Si_Hf(0)", "Sommerfeld_factor_at_300_K": 1.0}}, "agreement_between_methods": {"the_level_lies": {"in the gap's upper half": "HSE06, DD-r²SCAN, HISS and r²SCAN"}, "the_lower_barrier_on_the_curves_is": {"the electron's": "HSE06, DD-r²SCAN, HISS and r²SCAN"}, "the_electron's_capture_is": {"not inverted": "HSE06, DD-r²SCAN, HISS and r²SCAN"}, "the_hole's_capture_is": {"inverted": "HSE06, DD-r²SCAN, HISS and r²SCAN"}, "range_of_λ_among_the_hybrids_as_percent_of_its_mean": 6}, "atoms_in_HSE06": {"orbital_that_takes_the_carrier": "By Löwdin's projections at x = 0.5 and one k-point, which can make like atoms differ, it has 47% on Zr2 (mostly d), 12% on Zr3 (mostly d) and 9% on Hf4 (mostly d), and 35% on the half of the atoms that is furthest from the defect.", "bonds_and_near_distances_that_change_most_Å_from_+1_to_0": ["O3–Zr2 2.409 → 2.590", "O12–Hf3 2.308 → 2.139", "O10–Zr2 2.091 → 2.169", "Zr2–O11 2.120 → 2.184", "O10–Hf2 2.296 → 2.241", "O12–Zr2 2.126 → 2.182"], "columns": "atom | place at x = 0, in Å from the defect's middle | move to x = 1, in Å | moments at x = 0 and 1, in μB | Bader charges likewise", "nearest_atoms": ["Si1 | -1.15 -0.08 0.80 | -0.02 0.02 0.01 | 0.00 0.01 | 3.29 3.29", "F1 | 1.50 -0.51 -0.81 | 0.01 0.00 0.01 | 0.00 0.00 | -0.80 -0.81", "O1 | -1.23 -0.92 -0.58 | 0.00 0.01 0.01 | 0.00 0.00 | -1.57 -1.57", "O2 | 0.12 -0.47 1.74 | -0.01 0.01 0.01 | 0.00 0.00 | -1.55 -1.55", "O3 | -1.70 1.42 1.17 | 0.04 0.04 -0.05 | 0.00 0.01 | -1.56 -1.56", "O4 | -2.33 -0.95 1.67 | -0.01 0.01 0.00 | 0.00 0.01 | -1.55 -1.56", "Hf1 | 2.34 -2.19 0.05 | 0.00 0.00 0.00 | 0.00 0.00 | 2.81 2.80", "Zr1 | 1.96 0.68 -2.58 | 0.00 0.00 0.00 | 0.00 0.00 | 2.77 2.76", "O5 | 0.88 2.06 -1.36 | 0.00 0.00 0.00 | 0.00 0.00 | -1.34 -1.34", "O6 | 0.96 2.03 1.39 | 0.01 0.00 0.00 | 0.00 0.00 | -1.33 -1.33", "O7 | -2.09 1.76 -1.37 | -0.01 0.01 -0.02 | 0.00 0.00 | -1.32 -1.32", "O8 | 4.04 -1.14 -0.69 | 0.01 0.00 0.01 | 0.00 0.00 | -1.37 -1.37", "O9 | 0.70 -3.06 -1.20 | -0.01 0.00 0.02 | 0.00 0.00 | -1.39 -1.39", "Zr2 | -3.43 0.65 2.65 | -0.10 -0.02 0.07 | 0.00 0.45 | 2.74 2.40", "O10 | -1.95 1.59 3.79 | 0.04 0.00 0.01 | 0.00 0.01 | -1.39 -1.40", "O11 | -5.05 -0.45 1.84 | 0.01 -0.12 -0.13 | 0.00 0.04 | -1.37 -1.38", "Hf2 | -0.36 0.57 5.10 | -0.01 0.02 -0.01 | 0.00 0.00 | 2.79 2.78", "Hf3 | -2.95 2.97 5.12 | 0.01 0.00 0.00 | 0.00 0.02 | 2.79 2.77", "O12 | -4.60 1.95 3.87 | 0.07 0.17 0.10 | 0.00 0.05 | -1.38 -1.42", "Zr3 | -5.96 2.96 2.57 | 0.02 -0.06 0.01 | 0.00 0.10 | 2.74 2.69", "Hf4 | -5.65 0.58 5.14 | 0.02 0.03 -0.03 | 0.00 0.13 | 2.78 2.70"]}, "curves_in_HSE06": {"columns": "x | Q in u½Å | the cell's energy in eV above its own minimum, of F_O–Si_Hf(+1) | of F_O–Si_Hf(0). Brackets mark a point that the curve leaves out, as one charge's electrons are changing their state there or before it, and a dash one that wasn't obtained.", "points": ["-1.77 | -3.98 | 2.614 | (2.876)", "-1.31 | -2.94 | 1.407 | (1.701)", "-0.86 | -1.94 | 0.602 | (0.925)", "-0.42 | -0.93 | 0.140 | (0.485)", "0.00 | 0.00 | 0.000 | (0.350)", "0.25 | 0.56 | 0.051 | (0.304)", "0.50 | 1.12 | 0.203 | 0.159", "0.75 | 1.69 | 0.457 | 0.043", "1.00 | 2.25 | 0.815 | 0.000", "1.46 | 3.27 | 1.743 | 0.164", "1.87 | 4.19 | 2.878 | 0.616", "2.29 | 5.14 | 4.349 | 1.411", "2.72 | 6.11 | 6.200 | 2.610"]}, "repeats": {"HSE06_in_96_sites_at_one_k_point": {"note": "A relaxation energy is a rough one, from an extended curve.", "level_above_valence_band_eV": 5.22, "distance_u½Å": 2.21, "relaxation_energies_eV": [1.05, 0.88], "barriers_eV": {"electron": 0.07, "hole": "over 2.5"}}, "HSE06_in_312_sites_at_one_k_point": {"note": "A relaxation energy is a rough one, from an extended curve.", "level_above_valence_band_eV": 5.16, "distance_u½Å": 2.35, "relaxation_energies_eV": [1.1, 0.92], "barriers_eV": {"electron": 0.06, "hole": "over 2.5"}, "cross_sections_at_300_K_cm²": {"electron": 2.4e-14, "hole": "under 1e-24"}}}, "host_crystal": {"primitive_cell_Å": ["0.0000 5.0511 0.0000", "-0.0077 0.0000 5.0781", "5.2654 0.0000 -0.0080"], "supercell_matrix": [[-2, 1, -1], [1, -2, -1], [-1, -2, 1]], "nearest_image_Å": 12.5, "means_over_directions_in_r²SCAN": {"optical_permittivity": 4.88, "static_permittivity": 23.6, "mean_longitudinal_optical_phonon_meV": 83}, "masses_of_one_band_and_valley_in_HSE06": {"electron": {"density_of_states": 1.8, "harmonic_mean": 1.8}, "hole": {"density_of_states": 2.5, "harmonic_mean": 1.7}}}, "notes_on_the_results": {"notes_with_values_in_HSE06_unless_they_name_another_method": ["In F_O–Si_Hf(+1), Si has left its site.", "In F_O–Si_Hf(0), Si has left its site.", "F_O–Si_Hf(0) is never the lowest charge (a negative U), by at least 0.11 eV: +1 and -1 are equal at 5.03 eV from the valence band's edge, though their lowest states and its own aren't all on one kind of site.", "The carrier lies on a few of the host's atoms. So this is probably the host's own polaron, held at most by the defect's charge and strain."]}, "run_times": ["HSE06 relaxation and search for lower electronic states in our DFT code, 3 runs (144 atoms): 27 to 54 s each on one H100.", "HSE06 in our DFT code: both charges' relaxations, the points of both curves, and the searches for lower electronic states, 3 runs (96 to 312 atoms): 165 to 897 s each on one H100.", "HSE06 relaxation of the perfect supercell, and band edges in the primitive cell, in our DFT code, 2 runs (96 to 144 atoms): 12 to 24 s each on one H200.", "HSE06 electron–phonon couplings with the band edges in our DFT code, 2 runs (144 to 312 atoms): 108 to 565 s each on one H100.", "DD-r²SCAN in our DFT code: both charges' relaxations, the points of both curves, and the searches for lower electronic states (144 atoms): 353 s on one H100.", "DD-r²SCAN relaxation of the perfect supercell, and band edges in the primitive cell, in our DFT code (144 atoms): 31 s on one H200.", "HISS in our DFT code: both charges' relaxations, the points of both curves, and the searches for lower electronic states (144 atoms): 374 s on one H100.", "HISS relaxation of the perfect supercell, and band edges in the primitive cell, in our DFT code (144 atoms): 34 s on one H200.", "r²SCAN in our DFT code: both charges' relaxations, the points of both curves, and the searches for lower electronic states (144 atoms): 1,251 s on 32 vCPUs (AMD EPYC 9755).", "r²SCAN relaxation of the perfect supercell, and band edges in the primitive cell, in our DFT code (144 atoms): 30 s on 32 vCPUs (AMD EPYC).", "HSE06 relaxation of the perfect supercell, and band edges in the primitive cell, in our DFT code (312 atoms): 29 s on one H100.", "HSE06 search for the two states' crossing in all coordinates, in our DFT code (144 atoms): 1,163 s on one H100."]}